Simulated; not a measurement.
{"formula": "BaPd5Bi3", "space_group": "Cmcm", "property": "electric field gradients and quadrupole couplings", "method": {"name": "r²SCAN", "program": "our DFT code", "known_error": "In our tests on 74 crystals, 83 quadrupole couplings of various elements lay typically 10% from the measured ones, and within 25% four times in five, though small ones can be far off."}, "notes": ["The gradients are for atoms at rest. Vzz is the tensor's principal value of largest size. A coupling is the size of eQVzz/h, for the isotope's tabulated quadrupole moment Q (Stone, IAEA, INDC(NDS)-0833, 2021, and for Bi arXiv:2503.19488). A site's number counts its element's sites in the structure's order. The gradients are calculated with harder PAW data than usual, which can change the gradients at elements other than Bi by about a tenth.", "Spin–orbit coupling is left out, which can move the gradients at and beside Bi. In our tests it moved some heavy elements' by next to nothing, and Bi's in Bi₂Se₃ by over half."], "caution": "Some of these results are doubtful; see the notes after them.", "values": {"sites": {"Ba": {"Vzz_1e21_V_per_m2": 2.51, "asymmetry": 0.31, "isotope": "137Ba", "quadrupole_coupling_size_MHz": 14.3, "highest_NQR_line_MHz": 7.29}, "Pd1": {"Vzz_1e21_V_per_m2": -5.13, "asymmetry": 0.21, "isotope": "105Pd", "quadrupole_coupling_size_MHz": 81.9, "highest_NQR_line_MHz": 24.3}, "Pd2": {"Vzz_1e21_V_per_m2": -2.75, "asymmetry": 0.89, "isotope": "105Pd", "quadrupole_coupling_size_MHz": 43.9, "highest_NQR_line_MHz": 11.8}, "Pd3": {"Vzz_1e21_V_per_m2": -2.24, "asymmetry": 0.06, "isotope": "105Pd", "quadrupole_coupling_size_MHz": 35.8, "highest_NQR_line_MHz": 10.7}, "Bi1": {"Vzz_1e21_V_per_m2": 12.1, "asymmetry": 0.93, "Vzz_axis": "along c", "isotope": "209Bi", "quadrupole_coupling_size_MHz": 123, "highest_NQR_line_MHz": 19.0}, "Bi2": {"Vzz_1e21_V_per_m2": -11.4, "asymmetry": 0.25, "Vzz_axis": "at 44° to its shortest bond (to Pd)", "isotope": "209Bi", "quadrupole_coupling_size_MHz": 116, "highest_NQR_line_MHz": 19.3}}}, "structure": {"cell": {"a": 4.377, "b": 14.183, "c": 13.575}, "sites": [["Ba", "4c", 0, 0.1726, 0.25], ["Pd", "4a", 0, 0, 0], ["Pd", "8f", 0, 0.1877, 0.5684], ["Pd", "8f", 0, 0.4567, 0.1446], ["Bi", "4c", 0, 0.8956, 0.25], ["Bi", "8f", 0, 0.3753, 0.5407]], "relaxed_in": "r²SCAN", "starting_structure": "a calculated one from the Alexandria database"}, "ground_state": {"method": "r²SCAN", "program": "our DFT code", "energy_above_hull_meV_per_atom": 31, "magnetic_order": "none"}, "notes_on_the_results": {"notes": ["By Löwdin's projections, Bi1's p orbital along the axis of Vzz holds 1.07 electrons, and the two across it 1.14 each on average; Bi2's p orbital along the axis of Vzz holds 1.16 electrons, and the two across it 1.11 each on average. These counts move charge from anions to cations, so they compare only between sites with like neighbours, and to about 0.03 electron. In our tests an imbalance of under 0.2 electron followed the gradient poorly.", "The gradient at Pd1, Pd2 and Pd3 is what is left of large parts that cancel. In our repeats of gradients over 0.3 × 10²¹ V/m² that passed our other checks, our DFT code's and VASP's sizes differed by over a quarter at 3 of 36 sites of Pd and 12 of 55 of Pt.", "At Ba, Pd1, Pd2 and Pd3, a coarser mesh of k-points may change the gradient by up to a quarter, or by 0.04 × 10²¹ V/m² where it is small.", "Where the asymmetry is near 1, Vzz's sign and axis say little."]}, "run_times": {"this_property": ["Our DFT code, r²SCAN single point with electric field gradients, 2 runs (18 atoms, 800 eV cutoff): 40 s (240 k-points) and 3.5 min (450 k-points) on 16 vCPUs.", "Our DFT code, r²SCAN single point (18 atoms, 240 k-points): 64 s on 16 vCPUs (Intel Xeon).", "Together these used 84 vCPU-minutes."]}}